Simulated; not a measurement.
{"formula": "RbHfF5", "space_group": "Cmce", "property": "point defect", "of": {"defect": "Ba on Rb's site"}, "method": {"name": "HSE06 supercell at one k-point, with the atoms held where r²SCAN left them after a search in PBEsol, and corrected for its size", "program": "VASP 6.6.1, with our DFT code for the band gap and the permittivities, and pydefect 0.10.1 for the correction"}, "notes": ["Charges from +1 to −1 were calculated, in a supercell of 84 atoms whose images lie 11.1 Å apart. There, at one mean-value k-point, away from Γ, VASP relaxed ten defect structures with PBEsol, and then, with r²SCAN, the best at each charge that the defect held. A relaxation stops, often at its first step in the second functional, once it is predicted to gain under 4 meV more in the first or 8 meV in the second, and that gain is counted. One that runs out of steps may have up to 50 meV left. The size correction (after Kumagai and Oba) uses a static permittivity of 6.3 to 9.2 by axis.", "Only the nearest neighbours are listed, so longer bonds may be left out.", "The remaining notes are on the crystal's structure and ground state.", "The gap of a halide in r²SCAN is typically 25 to 35% too narrow, by our tests."], "caution": "Some of these results are doubtful; see the notes after them.", "structure": {"cell": {"a": 13.326, "b": 7.921, "c": 7.917}, "sites": [["Rb", "8d", 0.2033, 0, 0], ["Hf", "8f", 0, 0.1621, 0.3385], ["F", "8d", 0.4121, 0, 0], ["F", "8f", 0, 0.063, 0.7907], ["F", "8f", 0, 0.2096, 0.0643], ["F", "16g", 0.1443, 0.2142, 0.2895]], "relaxed_in": "r²SCAN", "starting_structure": "a measured one from the Crystallography Open Database"}, "values": {"host_band_gap_eV": 9.11, "stable_charges": [1, 0], "further_charges_may_be_stable": true, "transition_levels": [{"charges": "+1/0", "above_valence_band_eV": 8.49, "below_conduction_band_eV": 0.62}]}, "ground_state": {"method": "r²SCAN", "program": "our DFT code", "energy_above_hull_meV_per_atom": 0, "magnetic_order": "none"}, "notes_on_the_results": {"notes": ["VASP then ran HSE06 on two of the defect's structures and on the perfect cell, with the atoms held. Those are the states that were stable in r²SCAN or might become so, and the hybrid hasn't tested any other charge. The valence-band top is the perfect cell's highest level, moved by r²SCAN's step from its k-point to the true top, and the gap of 9.1 eV is HSE06's by our DFT code. These values leave out spin–orbit coupling, which narrows the ground state's gap by 0.03 eV.", "As the Fermi level rises through the gap, the defect's charge goes from +1 to 0. (+1/0) lies 8.49 eV above the valence-band top and 0.62 eV below the conduction-band bottom. No negative state was found to be stable in the gap (but no starting structure put a second electron into the first one's distortion).", "Counting from the valence-band top, the study from r²SCAN's energies, in the same gap, has (+1/0) at 7.39 eV. That study's energy at a charge of 0 isn't plain r²SCAN's, whose self-interaction tends to spread a carrier. The trapped electron's energy is taken from its orbital, as calculated in the same structure without that carrier.", "At a charge of +1, it has 11 F at 2.69 to 3.23 Å, where Rb had 11 F at 2.78 to 3.22 Å. At a charge of 0, with one unpaired electron and 86% of the atoms' spin on one Hf, it has 11 F at 2.54 to 3.26 Å, where Rb had 11 F at 2.78 to 3.22 Å.", "With self-interaction taken out, the study in r²SCAN traps an electron 1.73 eV from the conduction-band bottom, at a charge of 0. Methods can differ by half an eV or more on such a carrier, even on one structure.", "At a charge of −1 the extra electrons spread widely from each of the search's usual starting structures that settled in PBEsol, whose conduction band lies too low. So four distorted starting structures were relaxed again at a k-point where that band lies 0.09 eV higher. None gave a settled structure with those electrons localised in the gap. A DX centre isn't ruled out.", "HSE06 often makes so wide a gap too narrow, by a few tenths of an eV or, in the widest, by over 2 eV, so levels may lie further from one edge or both than is given, and one just inside the true gap may be missed.", "The remaining notes are on the crystal's structure and ground state.", "The crystal's relaxation began in space group P2_1/c with 28 atoms in the primitive cell, and ended within 0.03 Å of the higher symmetry of space group Cmce."], "on_the_method": {"known_error": "Twenty donors' levels were 0.13 eV from measured ones on average, but the eight deeper than 0.1 eV were 0.3 off and the worst 1.2."}}, "run_times": {"this_property": ["Our DFT code, r²SCAN single point (28 atoms, 3×3×3 k-mesh): 22 s on 4 vCPUs (Intel Xeon).", "Our DFT code, r²SCAN single point (28 atoms, 90 k-points): 8 s on 16 vCPUs (AMD EPYC).", "Our DFT code, HSE06 single point with band energies (28 atoms, 20 k-points, bands at 3 k-points): 3.7 min on 16 vCPUs (AMD EPYC).", "Our DFT code, r²SCAN single point with band energies (28 atoms, 48 k-points, bands at 4 k-points): 14 s on 16 vCPUs (Intel Xeon).", "Our DFT code, r²SCAN DFPT Γ-point phonons, permittivity and Born charges with their ground state (28 atoms, 3×3×3 k-mesh, further k-points of its own for the field's response): 77 s on 16 vCPUs (AMD EPYC).", "pydefect, finite-size charge corrections, 17 runs: 2 to 3 s each on 4 vCPUs (AMD EPYC), summing to 43 s.", "Its runs, timed or not, include those on the perfect crystal, and the semilocal search for the defect's structures."]}}